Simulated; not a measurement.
{"formula": "V3MnFe2", "space_group": "P4/mmm", "property": "relaxed structure and formation energy", "method": {"name": "r²SCAN", "program": "dft", "known_error": "On magnetic metals in our tests, it missed measured formation enthalpies by 0.08 eV per atom and volumes by 2% on average. Its competing phases and elements may have used any of our builds. Put on one zero, their energies agreed within 0.13 meV per atom in nine of ten, but about one magnetic run in fifty ended in another state."}, "notes": ["A learned potential took the relaxation's first steps, and DFT finished it. No distortion of lower symmetry was looked for, except any that an order of spins or orbitals brings, so the crystal may be unstable against one.", "The hull is built from a list of measured and predicted phases of these elements, in the same method. Most of those were relaxed by a learned potential and then loosely by DFT, which in a few left the potential's cell as it was.", "In our tests the cohesive energies of 22 transition metals missed by 0.4 eV per atom on average, and a compound carries its elements' errors in proportion.", "The states at the Fermi level are averaged over about 0.1 eV.", "A label such as V1 counts that element's sites, in the structure's order.", "The formation energy is relative to bcc V, antiferromagnetic δ-Mn (lower in r²SCAN than its usual form) and ferromagnetic bcc Fe.", "Our list of phases has no other structure of this formula, so none was compared.", "r²SCAN puts the magnetic metals Cr, Fe and Co too low in energy beside many of their compounds, so one that has been made can seem unstable, most of all where that element is among its competing phases. In our tests, the formation energies of CoSb, Co₂P, Zr₂Co, HfCo₂, FeGe, FeSi and Cr₃Si lay about 0.1 to 0.2 eV per atom above measured ones, but those of Pt's alloys with Cr or Fe (CrPt₃, FePt, FePt₃ and Fe₃Pt) lay about as far below.", "r²SCAN can give a metal moments that are too large, or that the real one lacks, and can choose the wrong order.", "r²SCAN's large moments on V made several metals' volumes over 5% too large in our tests."], "structure": {"cell": {"a": 2.969, "c": 8.936}, "sites": [["V", "1a", 0, 0, 0], ["V", "2g", 0, 0, 0.3297], ["Mn", "1d", 0.5, 0.5, 0.5], ["Fe", "2h", 0.5, 0.5, 0.167]], "relaxed_in": "r²SCAN", "before_relaxation": {"source": "a calculated one from the Alexandria database", "space_group": "P4/mmm", "cell": {"a": 2.875, "c": 8.606}, "sites": [["V", "1a", 0, 0, 0], ["V", "2g", 0, 0, 0.3352], ["Mn", "1d", 0.5, 0.5, 0.5], ["Fe", "2h", 0.5, 0.5, 0.1673]]}}, "values": {"formation_energy_eV_per_atom": -0.119, "energy_above_hull_meV_per_atom": 29, "cohesive_energy_eV_per_atom": 4.55, "band_gap_eV": 0.0, "states_at_fermi_level_per_eV_per_atom": 0.46, "unenhanced_sommerfeld_coefficient_mJ_per_K2_per_mol_of_atoms": 1.07, "density_g_per_cm3": 6.73, "volume_Å3_per_atom": 13.13, "magnetic_order": "ferrimagnetic", "kind_of_order_is_decided_in_this_method": true, "net_moment_μB_per_formula_unit": 1.87, "dimensions_of_bonding": 3, "is_polar": false, "nearest_neighbours_Å": {"V–Fe": 2.55, "V–Mn": 2.59}, "neighbours": {"V1": "8 Fe at 2.58 Å and 6 V (2 at 2.95 and 4 at 2.97 Å)", "V2": "4 Fe at 2.55 Å, 4 Mn at 2.59 Å and 6 V (1 at 2.95, 4 at 2.97 and 1 at 3.04 Å)", "Mn": "8 V at 2.59 Å, 4 Mn at 2.97 Å and 2 Fe at 2.98 Å", "Fe": "8 V (4 at 2.55 and 4 at 2.58 Å), 5 Fe (4 at 2.97 and 1 at 2.98 Å) and 1 Mn at 2.98 Å"}, "lowest_mixture_of_other_formulas": [{"formula": "VFe2", "space_group": "I4/mmm", "share_of_atoms": 0.4, "formation_energy_eV_per_atom": -0.127, "structure_is_by_analogy": true}, {"formula": "VMn", "space_group": "Pm-3m", "share_of_atoms": 0.333, "formation_energy_eV_per_atom": -0.224, "structure_is_from": "the Materials Project"}, {"formula": "V3Fe", "space_group": "P4/mmm", "share_of_atoms": 0.267, "formation_energy_eV_per_atom": -0.085, "structure_is_by_analogy": true}], "energy_above_that_mixture_meV_per_atom": 29}, "notes_on_the_results": {"notes": ["The relaxed crystal is itself among the listed phases, one from Alexandria."]}, "run_times": {"relaxation_and_ground_state": ["The learned potential PET-OMat, first guess at the structure, which DFT may not use (6 atoms): 11 s on 4 vCPUs (AMD EPYC).", "r²SCAN single point (6 atoms, 128 k-points, spin-polarised): 20 s on 4 vCPUs (AMD EPYC).", "r²SCAN relaxation (6 atoms, 486 k-points, spin-polarised, 9 steps): 26 s on 4 vCPUs (AMD EPYC).", "r²SCAN relaxation, 2 runs (12 atoms, spin-polarised): 35 s (280 k-points, 6 steps) and 51 s (270 k-points, 11 steps) on 16 vCPUs (AMD EPYC).", "r²SCAN single point, 28 runs: from 6 s (6 atoms, 588 k-points, light settings) to 34 s (12 atoms, 400 k-points, spin-polarised, light settings) on 4 vCPUs (AMD EPYC), summing to 9.8 min.", "r²SCAN single point, 13 runs (12 atoms, spin-polarised): from 8 s (300 k-points, light settings) to 23 s (576 k-points) on 16 vCPUs (AMD EPYC), summing to 3.0 min.", "r²SCAN single point with band energies (6 atoms, 1,152 k-points, bands at 247 k-points, spin-polarised): 14 s on 16 vCPUs (AMD EPYC).", "Together these used 2.0 vCPU-hours."]}}